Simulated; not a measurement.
{"formula": "CsNdS2", "space_group": "R-3m", "property": "dielectric response", "method": {"name": "r²SCAN perturbation theory for the field, and r²SCAN+rVV10 finite displacements for the vibrations, at 0 K", "program": "our DFT code", "known_error": "In our tests against measurements, in r²SCAN, electronic permittivities of main-group and closed-shell compounds were typically 4% too high (65 crystals), and static ones under 20 were 4% off (85, mostly measured at room temperature), but no tested crystal had 4f in the core without being an oxide."}, "notes": ["The indices and the reflectance, at normal incidence, hold well below the gap and above the vibrations, and the polarisability is by Clausius and Mossotti's relation. A single permittivity is a mean over directions, and the single index and the reflectance follow from the mean electronic permittivity. The principal indices are listed lowest first, and the birefringence is their spread.", "Tensors have x along a and y in the plane of a and b, and a Born tensor is that of the atom at its site's listed position, with a row for each direction of the field.", "The listed frequencies are harmonic, at Γ and transverse, with each degenerate set given once. Stability away from Γ wasn't calculated.", "The remaining notes are on the crystal's structure and ground state.", "Nd is calculated as trivalent, with its 4f electrons held in the core, so their moment and levels are left out. Its PAW file is pslibrary's, regenerated with an added f projector that was set by agreement with VASP.", "The gap in r²SCAN+rVV10 is usually too narrow, but the 4f levels that are left out, above all Pr's and Tb's, can really lie inside a wide gap, and make the real one narrower still."], "structure": {"cell": {"a": 4.206, "c": 24.178}, "sites": [["Cs", "3a", 0, 0, 0], ["Nd", "3b", 0, 0, 0.5], ["S", "6c", 0, 0, 0.2296]], "relaxed_in": "r²SCAN+rVV10", "starting_structure": "a calculated one from the Materials Project"}, "values": {"static_permittivity": 12.4, "electronic_permittivity": 4.66, "ionic_permittivity": 7.72, "refractive_index": 2.16, "principal_refractive_indices": [2.04, 2.217, 2.217], "birefringence": 0.177, "reflectance_below_the_gap": 0.135, "electronic_polarisability_Å3_per_formula_unit": 16.2, "static_permittivity_tensor": [[14.2, 0, 0], [0, 14.2, 0], [0, 0, 8.7]], "electronic_permittivity_tensor": [[4.91, 0, 0], [0, 4.91, 0], [0, 0, 4.16]], "born_charges_e": [{"site": "Cs", "mean": 1.42, "tensor": [[1.09, 0, 0], [0, 1.09, 0], [0, 0, 2.07]]}, {"site": "Nd", "mean": 3.7, "tensor": [[4.47, 0, 0], [0, 4.47, 0], [0, 0, 2.15]]}, {"site": "S", "mean": -2.56, "tensor": [[-2.78, 0, 0], [0, -2.78, 0], [0, 0, -2.11]]}], "infrared_active_frequencies_cm-1": [59, 105, 165, 225], "permittivity_that_each_adds": [0.03, 0.79, 6.17, 0.73], "other_optical_frequencies_cm-1": [206, 264], "highest_polar_longitudinal_frequency_cm-1": 282}, "ground_state": {"method": "r²SCAN+rVV10", "program": "our DFT code", "energy_above_hull_meV_per_atom": 0, "magnetic_order_without_4f_moments": "none"}, "notes_on_the_results": {"notes": ["Of the 7.72 that the ions add to the mean permittivity, 6.17 comes from the vibration at 165 cm⁻¹ (kinetic energy 76% S and 23% Nd), 0.79 from that at 105 cm⁻¹ (61% Cs, 24% Nd and 15% S) and 0.73 from that at 225 cm⁻¹ (66% S and 33% Nd). The polar vibrations' mean frequency, weighted by what each adds and taken over inverse squares, is 157 cm⁻¹.", "The lowest optical vibration's kinetic energy is 60% Cs and 34% Nd, and the highest one's 100% S.", "The structure's symmetry forbids piezoelectricity."]}, "run_times": {"this_property": ["Our DFT code, r²SCAN+rVV10 finite-difference Γ-point phonons with their ground state (4 atoms, 196 k-points): 87 s on 16 vCPUs (AMD EPYC).", "Our DFT code, r²SCAN DFPT permittivity and Born charges with their ground state (4 atoms, 196 k-points, 256-point k-mesh for the field's response in a reduced basis, 672-point k-mesh for the sum of the electric susceptibility): 2.0 min on 4 vCPUs (AMD EPYC).", "Together these used 31 vCPU-minutes."]}}